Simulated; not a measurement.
{"formula": "In", "space_group": "Fm-3m", "property": "the elastic constants, and the bulk, shear and Young's moduli", "method": {"name": "small strains, starting from the crystal as relaxed in r²SCAN+D3", "program": "our DFT code", "run_in": "r²SCAN+D3", "as_run": ["Our DFT code strained the relaxed crystal, in r²SCAN+D3."], "by_quantity": ["elastic constant C₁₁, elastic constant C₁₂, elastic constant C₁₃, elastic constant C₃₃, elastic constant C₄₄, elastic constant C₆₆: r²SCAN+D3; in the listed cell's axes, as a mean over any domains of the calculated Fm-3m structure; from a calculation that gave no moduli"], "in_general": "The cell is strained slightly along each independent direction, its atoms are relaxed, and the elastic constants are read from the stresses, in the ground state's own method and magnetic order. The moduli are Hill's means for a dense polycrystal at 0 K. They say how a perfect crystal gives at first, and nothing of when it yields or breaks. Our DFT code, VASP or ABINIT gives the forces and stresses, and our own scripts fit the constants to them. Outside our DFT code they also relax the atoms, and they correct VASP's stress for its cutoff."}, "notes": ["Our DFT code strained the relaxed crystal, in r²SCAN+D3."], "caution": "Some of these results are doubtful; see the notes after them.", "structure": {"cell": {"a": 4.681}, "sites": [["In", "4a", 0, 0, 0]], "relaxed_in": "r²SCAN+D3", "starting_structure": "a measured one from the Crystallography Open Database"}, "values": {"bulk_modulus_in_GPa": null, "shear_modulus_in_GPa": null, "Young's_modulus_in_GPa": null}, "notes_on_the_results": {"notes": ["Elastic constants in GPa (atoms relaxed under strains of about 2%): C₁₁ = 44.7, C₁₂ = 46.5, C₄₄ = 6.1.", "The crystal is mechanically unstable, and has no moduli: a strain in the proportions ε₁ = ε₂ = −0.5, ε₃ = 1 lowers its energy. That strain's stiffness is so near zero that a small error could reverse this."], "on_the_method": {"caveats": ["The crystal is mechanically unstable, and has no moduli: a strain in the proportions ε₁ = ε₂ = −0.5, ε₃ = 1 lowers its energy. That strain's stiffness is so near zero that a small error could reverse this."]}}, "run_times": {"this_calculation": ["Our DFT code, r²SCAN+D3 relaxation in a fixed cell for the elastic constants, 2 runs (1 atom, 25×25×25 k-mesh, 1 step): 9 to 18 s each on 16 vCPUs (Intel Xeon)."]}}